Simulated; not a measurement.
{"formula": "Au2SnBi", "space_group": "Pm", "property": "Mössbauer parameters", "of": {"nucleus": "119Sn"}, "method": {"name": "r²SCAN", "program": "dft", "known_error": "In our tests its isomer shifts missed 27 measured ones by 0.12 mm/s on average, and its splittings were typically a quarter off, and too large for tin(II)."}, "notes": ["The parameters are for atoms at rest. Velocities are for the γ ray of 23.87 keV. The splitting has the sign of eQVzz, for the excited level's tabulated quadrupole moment Q of −132 mb (Stone, IAEA, INDC(NDS)-0833, 2021).", "The isomer shift is against CaSnO₃ or SnO₂, from the density at the nucleus by a straight line that is fitted to the measured shifts of 27 sites. How well it ranks similar crystals hasn't been tested.", "Spin–orbit coupling is left out, which can move the gradients at and beside Au, Sn and Bi. In our tests it moved some heavy elements' by next to nothing, and Bi's in Bi₂Se₃ by over half.", "Where the asymmetry is near 1, the signs and Vzz's axis say little."], "structure": {"cell": {"a": 4.227, "b": 4.009, "c": 5.742, "beta": 105.98}, "sites": [["Au", "1a", 0, 0, 0], ["Au", "1b", 0.3028, 0.5, 0.3813], ["Sn", "1a", 0.8305, 0, 0.4778], ["Bi", "1b", 0.4702, 0.5, 0.9013]], "relaxed_in": "r²SCAN", "starting_structure": "a calculated one, made by putting other elements into a structure from the Materials Project or the Crystallography Open Database and relaxing it with the learned potential PET-OMat"}, "values": {"sites": {"Sn": {"isomer_shift_mm_per_s": 2.67, "quadrupole_splitting_mm_per_s": 0.34, "Vzz_1e21_V_per_m2": -3.67, "asymmetry": 0.92, "Vzz_axis": "at 43° to its shortest bond (to Au)"}}}, "ground_state": {"method": "r²SCAN", "program": "dft", "energy_above_hull_meV_per_atom": 44, "magnetic_order": "none"}, "notes_on_the_results": {"notes": ["By Löwdin's projections, Sn's valence shell holds 1.79 s and 2.55 p electrons, of which the p orbital along the axis of Vzz holds 0.90 electrons, and the two across it 0.82 each on average. These counts move charge from anions to cations, so they compare only between sites with like neighbours, and to about 0.03 electron. In our tests an imbalance of under 0.2 electron followed the gradient poorly. In a few test crystals an s electron was worth about +3.6 mm/s of shift, and a p electron −0.4.", "The remaining notes are on the crystal's structure and ground state.", "The crystal's relaxation began in space group Cm with 8 atoms in the primitive cell, and ended within 0.03 Å of the higher symmetry of space group Pm.", "Another structure of this formula, one from Alexandria in space group Pmmn, lies 44 meV per atom below the crystal."]}, "run_times": {"this_property": ["r²SCAN single point with electric field gradients, 2 runs (4 atoms): 24 s (4,200 k-points) and 95 s (10,640 k-points) on 16 vCPUs (AMD EPYC).", "r²SCAN single point (4 atoms, 2,244 k-points): 28 s on 16 vCPUs (AMD EPYC).", "Together these used 39 vCPU-minutes."]}}